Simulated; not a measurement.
{"step": "HiPr-amd* → iPr-amd* + H*", "abbreviations": {"HiPr-amd": "N,N'-diisopropylacetamidine, C8H18N2", "iPr-amd": "N,N'-diisopropylacetamidinate, C8H17N2"}, "face": "NiSi(111)", "about": "Part of a network of reactions for the thermal atomic layer deposition of NiSi on itself. The slab was cut from the crystal at rev-vdW-DF2's lattice (a = 5.156, b = 3.364, c = 5.600 Å), and is 8.2 Å thick, with its lowest 57% of atoms held and Ni and Si outermost. In rev-vdW-DF2 it had the lowest surface energy, by only 1 to 3%, of 39 endings of 9 low-index faces that aren't polar, each in its smallest cell, at chemical potentials midway between those of the film's equilibria with its two neighbouring solids. In rev-vdW-DF2's tests of this slab with Cl, CO and an adatom, a finer k-mesh than the energies' moved an energy of adsorption by up to 0.01 eV (0.8%), a wider cell (where the site was the same) by 0.009 eV (0.7%), and more held layers by 0.03 eV (2.3%), where the percentages are of those energies' mean size.", "method": "Plane-wave PAW DFT in our DFT code. rev-vdW-DF2 made the structures and vibrations, from starts that learned potentials proposed, and r²SCAN+rVV10, optB88-vdW and RPBE are single points on those structures. optB88-vdW is close kin to rev-vdW-DF2, so their agreement shows little, and RPBE has no dispersion, so it binds large fragments too weakly. A star marks what is adsorbed. Each fragment is alone in its cell on a clean face, where a film that grows is crowded and rough. Energies are electronic, with no zero-point energy unless they say so. The slab is Ni56Si64, with its lowest 68 atoms held, in a cell of 1.54 nm² by 27.5 Å, with a dipole correction. Its k-mesh is 2×2 shifted for structures and 3×3 shifted for energies, which are extrapolated from a Gaussian smearing of 0.2 eV. Each energy had a search for lower electronic states. rev-vdW-DF2's also tested for a magnet, and the other methods have spin only where it found one. Wavenumbers are with the slab held still, so by the reduced mass the stretch of a bond to one of its atoms is too low, by up to about half where that atom is much the lighter. Reactants and products are each at their lowest found, and apart, from runs that aren't among those timed here. Free molecules and solids were relaxed in rev-vdW-DF2 too, in cells and meshes of their own, and each method has one cutoff for them and the slab. Atoms count as bonded within 1.22 times the sum of their covalent radii plus 0.1 Å, and hollows of different stacking aren't told apart.", "search": "The learned potential PET-MAD began 18 scans and 40 guesses with the bonds half made, and refined the lowest, which it also tried at 24 other places. Another learned potential climbed from 32 copies of the lowest tops. DFT tried 1 of the lowest paths, and a lower one may exist. Moves between sites and conformers are taken to be faster than the step. One calculator jumped between all these structures, which is the likely cause of any warning on its trajectory's energy.", "known_errors": ["Against 15 barriers of small molecules on Ru, Rh, Ir and NiAl, derived from measurements (three are those of functionals that match molecular beams, one of them RPBE), the mean absolute error was 0.41 eV (46% of the mean size) in rev-vdW-DF2, 0.50 (55%) in r²SCAN+rVV10, 0.35 (39%) in optB88-vdW and 0.16 (18%) in RPBE. On average rev-vdW-DF2 put the 7 from the gas 0.56 eV (77%) too low, the 5 splittings on the surface 0.29 eV (31%) too low and the 3 recombinations 0.28 eV (22%) too high. In rev-vdW-DF2, 29 differences between them of over 0.2 eV (0.87 on average) were 58% off, and 86% had the right sign. So rev-vdW-DF2 missed our pass mark (0.2 eV and 25%, with differences under 50% off and 85% right in sign). RPBE met it. Trends between faces are barely tested. No measured case had a halogen, a precursor or a large ligand, or was on Mo or a silicide.", "A random 162 steps were searched again on PET-MAD alone, about three times as hard and from another seed. In rev-vdW-DF2 its top was over 0.1 eV lower (about 14% of a typical barrier) in 24, and that much higher in 11. Only 10 of the lower ones were converged saddles that lead to the products, and those were at most 0.5 eV lower.", "As a test of the program alone, VASP made r²SCAN+rVV10 single points on the same structures for 1099 steps of smaller fragments without spin. Its barriers differed from our DFT code's by a mean 0.004 eV (0.6% of their mean size), and by at most 0.03."], "outcome": "The top is a saddle that was converged on DFT's forces, with a negative curvature along its mode. DFT relaxations from its two sides gave the structures before and after it. Those could stop at 0.05 eV/Å, so either may be a shelf and no true minimum.", "top_above_the_reactants_eV": {"rev-vdW-DF2": 0.61, "r²SCAN+rVV10": 0.64, "optB88-vdW": 0.66, "RPBE": 0.71, "range": "0.10 eV, 15% of their mean size (0.05 eV without RPBE)"}, "top_above_the_free_molecule_eV": {"rev-vdW-DF2": -1.73, "r²SCAN+rVV10": -2.03, "optB88-vdW": -1.75, "RPBE": 0.46, "range": "2.49 eV, 167% of their mean size (0.30 eV without RPBE)", "signs": "differ, but only by RPBE's"}, "reaction_energy_eV": {"rev-vdW-DF2": -0.37, "r²SCAN+rVV10": -0.43, "optB88-vdW": -0.44, "RPBE": -0.4, "range": "0.07 eV, 17% of their mean size (0.07 eV without RPBE)", "signs": "agree"}, "rates": {"about": "By transition-state theory, at kT/h over the highest in free energy of the top and the two sides, with no tunnelling, diffusion or count of equivalent paths. Where two fragments meet, a constant is per site, and is to be multiplied by both coverages. The adsorbate's atoms vibrate harmonically on a rigid slab, with imaginary modes and those under 50 cm⁻¹ raised to that, which understates the entropy of what is loosely bound.", "°C": [200, 300, 400], "forward": {"rev-vdW-DF2_zero_point_change_to_the_top_eV": -0.21, "rev-vdW-DF2_prefactor_over_the_top_at_300_°C_per_s": "7.3e+12", "log10_rate_constant_per_s": {"rev-vdW-DF2": [8.5, 9.3, 9.9], "r²SCAN+rVV10": [8.2, 9.0, 9.7], "optB88-vdW": [8.0, 8.9, 9.5], "RPBE": [7.5, 8.5, 9.2], "range": [1.0, 0.8, 0.7], "range_without_RPBE": [0.5, 0.4, 0.4]}}, "backward": {"rev-vdW-DF2_zero_point_change_to_the_top_eV": -0.06, "rev-vdW-DF2_prefactor_over_the_top_at_300_°C_per_s": "4.4e+12", "log10_rate_constant_per_s": {"rev-vdW-DF2": [2.9, 4.6, 5.8], "r²SCAN+rVV10": [1.9, 3.8, 5.1], "optB88-vdW": [1.6, 3.5, 4.9], "RPBE": [1.5, 3.5, 4.8], "range": [1.4, 1.1, 1.0], "range_without_RPBE": [1.3, 1.1, 0.9]}}, "from_the_gas": {"about": "Of an ideal gas that is trapped at every collision, and then either leaves or takes this step, on 15 sites a nm².", "collisions_per_site_and_s_at_10_Pa": [6800.0, 6200.0, 5700.0], "log10_chance_per_collision": {"rev-vdW-DF2": [0.0, 0.0, 0.0], "r²SCAN+rVV10": [0.0, 0.0, 0.0], "optB88-vdW": [0.0, 0.0, 0.0], "RPBE": [-11.4, -10.7, -10.2], "range": [11.4, 10.7, 10.2], "range_without_RPBE": [0.0, 0.0, 0.0]}}}, "in_rev-vdW-DF2": {"apart": {"HiPr-amd*": "C to 1 Si; N to 1 Si (×2)", "iPr-amd*": "C to 1 Si; N to 1 Si (×2)", "H*": "H to 1 Si"}, "along_the_path": {"before": {"eV_against_the_top_on_the_structures_mesh": -0.61, "parting_N17–H18_Å": 1.04, "bonded": "C to 1 Si; N to 1 Si (×2)"}, "top": {"eV_against_the_top_on_the_structures_mesh": 0.0, "parting_N17–H18_Å": 1.5, "bonded": "C to 1 Si; N to 1 Si (×2); H to 1 Ni"}, "after": {"eV_against_the_top_on_the_structures_mesh": -0.48, "parting_N17–H18_Å": 2.48, "bonded": "C to 1 Si; N to 1 Si (×2); H to 1 Ni and 1 Si"}}, "at_the_top": {"bonds_to_the_slab_Å": {"C5–Si(s)": [2.0], "N6–Si(s)": [1.76], "N17–Si(s)": [1.85], "H18–Ni(s)": [1.82]}, "own_bonds_Å": {"C1–C5": 1.52, "C5–N6": 1.47, "N6–C7": 1.48, "C7–C9": 1.53, "C7–C13": 1.53, "C5–N17": 1.52, "N17–C19": 1.5, "C19–C21": 1.53, "C19–C25": 1.53}, "bader_charge_e": -1.76, "bader_charges_e": {"C1": 0.02, "C5": 0.05, "N6": -1.38, "C7": 0.35, "C9": 0.01, "C13": 0.01, "N17": -1.25, "C19": 0.3, "C21": 0.02, "C25": 0.02}, "work_function_eV": {"clean": 4.92, "with_it": 4.11}, "d_band_centre_of_the_bonded_atoms_when_clean_eV": -1.9, "largest_move_of_a_slab_atom_Å": 0.71, "wavenumbers_cm-1": "1184i 50 78 86 96 109 131 176 190 206 220 233 252 257 268 289 305 345 372 387 402 431 450 489 550 629 680 738 820 840 857 891 899 903 916 927 929 979 1011 1042 1075 1087 1104 1116 1119 1137 1156 1169 1287 1294 1325 1344 1348 1356 1361 1364 1370 1419 1421 1426 1430 1435 1440 1442 1445 1452 1460 2869 2929 2933 2940 2940 2949 2967 2992 3002 3007 3008 3010 3015 3017 3019 3022 3033", "structure_Å": "C1 0.00 0.00 2.55; H2 0.83 0.72 2.54; H3 -0.92 0.57 2.37; H4 -0.06 -0.45 3.55; C5 0.20 -1.02 1.44; N6 1.47 -1.76 1.54; C7 2.11 -2.01 2.86; H8 1.33 -1.88 3.62; C9 2.62 -3.45 2.98; H10 2.96 -3.64 4.00; H11 1.83 -4.18 2.73; H12 3.47 -3.62 2.30; C13 3.24 -1.01 3.14; H14 2.90 0.03 3.04; H15 3.63 -1.16 4.16; H16 4.07 -1.17 2.43; N17 -1.04 -1.87 1.19; H18 -1.85 -0.83 0.49; C19 -1.90 -2.46 2.28; H20 -2.63 -3.06 1.70; C21 -1.14 -3.42 3.18; H22 -0.58 -4.17 2.59; H23 -1.85 -3.96 3.82; H24 -0.43 -2.90 3.84; C25 -2.72 -1.44 3.08; H26 -3.56 -1.97 3.55; H27 -3.14 -0.66 2.43; H28 -2.14 -0.96 3.88; Si(s) 0.11 -0.05 -0.31; Si(s) 2.24 -2.12 0.00; Si(s) -0.86 -2.97 -0.29; Ni(s) -2.34 0.64 -0.45"}}, "notes": ["Whatever has over nine atoms other than H is in a wider cell than the rest. Each energy is taken against its own cell's clean slab.", "No barrier was sought between the gas and its adsorbed state."], "run_times": ["a search for a fragment's poses with the learned potential PET-MAD (148 atoms): 1,352 s on 16 vCPUs (Intel Xeon).", "a search for a step's saddles with the learned potential PET-MAD (148 atoms): 999 s on 16 vCPUs (AMD EPYC).", "rev-vdW-DF2 search for a saddle and its ends in our DFT code, with the learned potential PET-MAD choosing the steps (148 atoms): 979 s on 16 vCPUs (AMD EPYC).", "rev-vdW-DF2 relaxation of a slab in our DFT code (120 atoms): 55 s on 16 vCPUs (AMD EPYC).", "rev-vdW-DF2 single point on a slab in our DFT code, with a search for lower electronic states, 3 runs (120 to 148 atoms): 36 to 1,520 s each on 16 vCPUs (AMD EPYC, Intel Xeon).", "r²SCAN+rVV10 single point on a slab in our DFT code, with a search for lower electronic states, 2 runs (120 to 148 atoms): 214 to 397 s each on 16 vCPUs (AMD EPYC).", "optB88-vdW single point on a slab in our DFT code, with a search for lower electronic states, 2 runs (120 to 148 atoms): 69 to 98 s each on 16 vCPUs (AMD EPYC).", "RPBE single point on a slab in our DFT code, with a search for lower electronic states, 2 runs (120 to 148 atoms): 54 to 179 s each on 16 vCPUs (AMD EPYC, Intel Xeon).", "searches for saddles and their ends with a learned potential, and not DFT (148 atoms): 27 s on one shared H100.", "rev-vdW-DF2 force constants of an adsorbate by finite differences in our DFT code, 5 runs (148 atoms): 857 to 1,333 s each on 16 vCPUs (AMD EPYC)."]}